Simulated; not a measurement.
{"formula": "CaCuBi", "space_group": "P6_3/mmc", "property": "phonon-limited electrical resistivity", "method": {"name": "An attempt at harmonic phonons and their coupling to the electrons by linear response in r²SCAN, without spin–orbit coupling, and then at the Boltzmann equation, whose result our own script scales to the converged plasma energy", "program": "dft", "known_error": "In our tests, several metals that have been made had an imaginary phonon in PBEsol, and of the 48 that didn't, three had one in r²SCAN."}, "notes": ["Spin–orbit coupling is left out, which may matter with Bi.", "The second relaxation and the linear response have no dispersion forces."], "caution": "Some of these results are doubtful; see the notes after them.", "structure": {"cell": {"a": 4.538, "c": 8.198}, "sites": [["Ca", "2a", 0, 0, 0], ["Cu", "2c", "1/3", "2/3", 0.25], ["Bi", "2d", "1/3", "2/3", 0.75]], "relaxed_in": "r²SCAN+rVV10", "starting_structure": "a calculated one from the Materials Project"}, "values": {"resistivity_300K_microohm_cm": null}, "ground_state": {"method": "r²SCAN+rVV10", "program": "dft", "energy_above_hull_meV_per_atom": 53, "magnetic_order": "none"}, "notes_on_the_results": {"notes": ["No value is given. It is a semimetal or a poor metal, with a plasma energy of 0.5 eV in r²SCAN, whose few carriers depend too much on the functional and the mesh. There were 2 runs, in which the phonons' mesh, the k-points and the Fermi surface's mesh stood for supercells of the following widths. At 14, 27 and 82 Å, a calculated phonon was imaginary, at 1.0i meV. At 14, 41 and 82 Å, the plasma energy was too low, and λ was 0.046.", "The run's numbers follow all the same. They may be far off.", "The DFT code relaxed the crystal again in r²SCAN, where its volume is 1.9% larger. Linear response gave its harmonic phonons and their coupling to the electrons, on a mesh that stands for a supercell 14 Å wide. The electrons' smearing of 0.4 eV, with which the phonons were calculated, can hide a weak charge-density wave. For the sums over the Fermi surface, the phonons and their coupling were interpolated onto a much denser mesh.", "By the Boltzmann equation, phonons give a perfect crystal 106 μΩ cm at 300 K, as the inverse of its mean conductivity. It is 76.3 in the plane of a and b, and 477 along c.", "Carriers, in r²SCAN: a plasma energy of 0.53 eV, 0.03 states per eV per atom at the Fermi level, and a root mean square speed of 0.29 × 10⁶ m/s. The plasma energy is a root mean square over directions. It is 0.621 in the plane of a and b, and 0.260 along c.", "Scattering: λ = 0.05, and λ_tr = 0.06 with each collision counted by how much it turns the current. Half of λ_tr comes from phonons under 6.0 meV. The lifetime, by Drude's formula, is 165 fs.", "In μΩ cm, the resistivity is 1207 λ_tr over the square of the plasma energy in eV, times 0.98 for how fully 300 K excites the phonons, and times 0.44 for the rest: the current favours the states that scatter least, and the bands change within kT of the Fermi level. With only the temperature and the phonons' excitation changed, as in Ziman's formula, it rises by 0.344% per K at 300 K, and falls to 22.6 μΩ cm at 77 K, where that formula errs high. Half of the resistivity at 77 K comes from phonons under 6.0 meV.", "The mean free path, weighted by the current, is 112 nm. A square wire 8 nm wide along a, the best of three directions at right angles, would have 503 μΩ cm, if its walls scatter every electron diffusely. Wires in other directions may differ: in our two tests on cubic metals, they gave up to 7% more in NiAl, and about twice as much in ReO₃.", "By Drude's formula, the resistivity is scaled from the plasma energy on the Fermi surface's mesh to the converged one. The mean free path isn't scaled, and its change with the mesh isn't given. With an eighth of the points on the mesh for the Fermi surface, the resistivity comes out 26% lower, and changes by up to 26% along single directions, and the wire's differs by 10%. The density of states on the mesh for the Fermi surface is 14% above the converged one, so λ is probably about as much too high. The figure that is given for the states at the Fermi level is the converged one, and not the mesh's. These numbers are from the run at 14, 41 and 82 Å. At q = (0.5, 0, 0) and q = (0.5, 0, 0.5) in the reciprocal axes of the cell that is given, where a distortion would double the primitive cell, the phonons are merely interpolated, so an instability there could be missed. Plainly interpolated, some phonons would be imaginary, and only their correction on a finer mesh of k-points makes them real, so λ is rougher than usual.", "The remaining notes are on the crystal's structure and ground state.", "The ground state's bands, in r²SCAN+rVV10, touch or overlap only slightly, and that functional can close a real gap.", "Spin–orbit coupling takes the ground state's density of states at the Fermi level from 0.03 to 0.06 per eV per atom."]}, "run_times": {"this_property": ["r²SCAN single point, 2 runs (6 atoms): 5 s (75 k-points) and 10 s (726 k-points) on 4 vCPUs (AMD EPYC).", "r²SCAN relaxation (6 atoms, 320 k-points, 5 steps): 11 s on 4 vCPUs (AMD EPYC).", "r²SCAN DFPT electron–phonon coupling with its ground state, Boltzmann resistivity and Eliashberg equations, completed despite an imaginary phonon (6 atoms, 144 k-points, 18-point q-mesh, 3,888-point fine k- and q-mesh): 16 min on 16 vCPUs (AMD EPYC).", "r²SCAN DFPT electron–phonon coupling with its ground state, Boltzmann resistivity and Eliashberg equations (6 atoms, 486 k-points, 18-point q-mesh, 3,888-point fine k- and q-mesh): 24 min on 60 vCPUs (AMD EPYC).", "Together these used 29 vCPU-hours."]}}